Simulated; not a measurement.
{"formula": "Ba(OH)Br·4H2O", "space_group": "P-1", "property": "refractive index and optical absorption", "method": {"name": "r²SCAN+rVV10 by independent particles, moved to HSE06's gap, without excitons, local fields, phonons or spin–orbit coupling", "program": "dft", "known_error": "In our tests on 54 crystals with direct gaps over 1.2 eV, it missed the refractive index measured below the gap by 3% on average, while Abbe numbers were about a quarter too high, and absorption near the edge was often only half the measured."}, "notes": ["Local fields would lower the index and the absorption most for light polarised perpendicular to its layers. In our tests on four layered semiconductors, that index less the one within the layers was 0.2 to 0.6 too high, so a large birefringence may be half the real one, and a small one many times too small or of the wrong sign.", "The remaining notes are on the crystal's structure and ground state.", "The gap in r²SCAN+rVV10 is typically 20 to 30% too narrow, by our tests."], "caution": "Some of these results are doubtful; see the notes after them.", "values": {"refractive_index_at_long_wavelengths": 1.59, "electronic_permittivity": 2.53, "refractive_index_at_589_nm": 1.61, "refractive_index_at_589_nm_by_polarisation": {"at 36° from b": 1.6, "nearly perpendicular to the ab plane": 1.61, "at 35° from a": 1.62}, "birefringence_at_long_wavelengths": 0.013, "birefringence_at_589_nm": 0.014, "abbe_number": 50, "onset_of_direct_absorption_at_1_per_μm_eV": 5.75, "onset_above_band_gap_eV": 0.08, "onset_of_direct_absorption_at_10_per_μm_eV": 6.46, "direct_absorption_at_589_nm_per_μm": 0, "efficiency_of_an_ideal_solar_cell_0.5_μm_thick_by_direct_absorption_percent": 0.0}, "structure": {"cell": {"a": 6.222, "b": 7.545, "c": 7.94, "alpha": 90.52, "beta": 107.48, "gamma": 90.35}, "sites": [["Ba", "2i", 0.1739, 0.0513, 0.2804], ["O", "2i", 0.1602, 0.8352, 0.5689], ["O", "2i", 0.1892, 0.8258, 0.9988], ["O", "2i", 0.2073, 0.1832, 0.8325], ["O", "2i", 0.4476, 0.1738, 0.6057], ["O", "2i", 0.4908, 0.2018, 0.1487], ["H", "2i", 0.1345, 0.7153, 0.5206], ["H", "2i", 0.1333, 0.2982, 0.8159], ["H", "2i", 0.1679, 0.7083, 0.0406], ["H", "2i", 0.298, 0.8254, 0.6751], ["H", "2i", 0.3176, 0.8126, 0.9456], ["H", "2i", 0.319, 0.1868, 0.9558], ["H", "2i", 0.3615, 0.1789, 0.6927], ["H", "2i", 0.4662, 0.3255, 0.1701], ["H", "2i", 0.519, 0.29, 0.6125], ["Br", "2i", 0.1662, 0.5013, 0.2859]], "relaxed_in": "r²SCAN+rVV10", "starting_structure": "a guess, made by putting other elements into a known structure and scaling its cell"}, "ground_state": {"method": "r²SCAN+rVV10", "program": "dft", "energy_above_hull_meV_per_atom": 4, "magnetic_order": "none"}, "notes_on_the_results": {"notes": ["Every transition is moved up by 0.89 eV, which makes the least direct gap 5.67 eV, as in HSE06. That is also its band gap.", "The transition across r²SCAN+rVV10's least direct gap, at Γ, is allowed: its Kane energy 2|p|²/m is 1.31 eV, as a mean over polarisations.", "Some polarisation reaches 1 per μm at 5.68 eV, and at 6.17 eV all of them do, a spread of 0.49 eV. The first polarisation lies perpendicular to the ab plane and the last perpendicular to the ac plane, 88° apart.", "Up to 13 eV, the mean ε₂, smoothed by 0.1 eV, has a peak of 3.1 at 8.6 eV.", "Spin–orbit coupling, which is left out, narrows the band gap by 0.08 eV, and may move the onsets by as much.", "The onsets share the error of HSE06's gap. In our tests on crystals other than halides to which it gave 4 to 6 eV, HSE06 missed 14 measured band gaps by 0.4 eV on average, nearly always too narrow, and 28 edges of absorption by as much, either way."]}, "run_times": {"this_property": ["HSE06 single point with band energies (32 atoms, 3×3×3 k-mesh, bands at 7 k-points): 26 s on 16 vCPUs (Intel Xeon).", "r²SCAN+rVV10 single point with independent-particle optics (32 atoms, 48 k-points, 24-point k-mesh for the optics, 149 bands, k·p interpolation between the k-points): 35 s on 16 vCPUs (Intel Xeon).", "r²SCAN+rVV10 single point with independent-particle optics (32 atoms, 48 k-points, 1 k-point for the optics, 65 empty bands): 13 s on 16 vCPUs (Intel Xeon).", "Together these used 20 vCPU-minutes."]}}